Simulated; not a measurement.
{"formula": "LaY4S5", "space_group": "Immm", "property": "plasma frequency and Fermi velocity", "method": {"name": "r²SCAN", "program": "The DFT code and BoltzTraP2 26.3.1", "known_error": "In our tests on 28 metals, its plasma frequencies missed the measured ones by 13% in the median and were mostly too high, most of all in the magnets Fe and FeSn, at 1.7 and 2.6 times the measured."}, "notes": ["BoltzTraP2 interpolated the bands from 420 irreducible k-points. The sums over the Fermi surface are at 300 K, without spin–orbit coupling. The plasma frequency is Drude's, unscreened. All electrons are taken to have one mean free path λ, which isn't calculated. Correlations that make electrons heavier are left out."], "values": {"plasma_frequency_eV": 5.8, "rms_fermi_velocity_1e5_m_per_s": 7.81, "resistivity_times_mean_free_path_1e-16_ohm_m2": 12.4, "lowest_plasma_frequency_eV": 5.37, "highest_plasma_frequency_eV": 6.19, "resistivity_times_mean_free_path_along_best_axis_1e-16_ohm_m2": 10.9, "resistivity_times_mean_free_path_along_worst_axis_1e-16_ohm_m2": 14.2}, "structure": {"cell": {"a": 3.94, "b": 5.616, "c": 19.87}, "sites": [["La", "2a", 0, 0, 0], ["Y", "4i", 0, 0, 0.2025], ["Y", "4i", 0, 0, 0.4006], ["S", "2d", 0.5, 0, 0.5], ["S", "4j", 0.5, 0, 0.1075], ["S", "4j", 0.5, 0, 0.3011]], "relaxed_in": "r²SCAN", "starting_structure": "a calculated one from the Alexandria database"}, "ground_state": {"method": "r²SCAN", "program": "dft", "energy_above_hull_meV_per_atom": 18, "magnetic_order": "none"}, "notes_on_the_results": {"notes": ["The plasma frequency is 6.19 eV along b, 5.81 along c and 5.37 along a, with a root mean square of 5.80. On their own k-mesh, these sums have 0.46 states per eV and atom at the Fermi level.", "The resistivity times λ is 10.9 × 10⁻¹⁶ Ω m² along b, 12.6 along c and 14.2 along a, with a harmonic mean of 12.4."]}, "run_times": {"this_property": ["r²SCAN single point with band energies, 5 runs (10 atoms, 240 k-points): from 7 s (bands at 65 k-points) to 16 s (bands at 320 k-points) on 16 vCPUs (AMD EPYC), summing to 58 s.", "BoltzTraP2, band interpolation and Boltzmann transport, 3 runs (10 atoms, 7 bands): from 7 s (176 irreducible k-points) to 9 s (420 irreducible k-points) on 4 vCPUs (AMD EPYC), summing to 24 s.", "Together these used 17 vCPU-minutes."]}}